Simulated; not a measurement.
{"formula": "In2AlAs3", "space_group": "I-4m2", "property": "point defect", "of": {"defect": "interstitial H"}, "method": {"name": "HSE06 supercell at one k-point, with the atoms held where r²SCAN+rVV10 left them after a search in PBEsol, and corrected for its size", "program": "VASP 6.6.1, with our DFT code for the band gap and the permittivities, our DFT code for the step to the valence-band top, and pydefect 0.10.1 for the correction", "known_error": "Hydrogen's levels were 0.09 eV from measured ones on average in eight semiconductors. Any check of this hybrid's levels against measurement, here or in the notes, used r²SCAN's step from the supercell's highest filled level to the valence-band top. None was repeated with the hybrid's own step, which is used here. That step is calculated in our DFT code, and is taken to be the same in VASP."}, "notes": ["Charges from +1 to −1 were calculated, in a supercell of 54 atoms whose images lie 12.6 Å apart. There, at one mean-value k-point, away from Γ, VASP relaxed twelve defect structures with PBEsol, and then, with r²SCAN+rVV10, the best at each charge that the defect held. A relaxation stops, often at its first step in the second functional, once it is predicted to gain under 4 meV more in the first or 8 meV in the second, and that gain is counted. One that runs out of steps may have up to 50 meV left. The size correction (after Kumagai and Oba) uses a static permittivity of 12.9 to 13.2 by axis.", "Only its likeliest places were calculated, so a lower one may have been missed. Only the nearest neighbours are listed, so longer bonds may be left out."], "caution": "The crystal's structure or ground state is in some doubt; see the notes after the results.", "structure": {"cell": {"a": 4.196, "c": 17.837}, "sites": [["In", "4e", 0, 0, 0.3374], ["Al", "2a", 0, 0, 0], ["As", "2c", 0, 0.5, 0.25], ["As", "4f", 0, 0.5, 0.5742]], "relaxed_in": "r²SCAN+rVV10", "starting_structure": "a calculated one, made by putting other elements into a structure from the Materials Project or the Crystallography Open Database and relaxing it with the learned potential PET-OMat"}, "values": {"host_band_gap_eV": 1.12, "stable_charges": [1, -1], "transition_levels": [{"charges": "+1/-1", "above_valence_band_eV": 0.83, "below_conduction_band_eV": 0.29}]}, "ground_state": {"method": "r²SCAN+rVV10", "program": "our DFT code", "energy_above_hull_meV_per_atom": 13, "magnetic_order": "none"}, "notes_on_the_results": {"notes": ["VASP then ran HSE06 on three of the defect's structures and on the perfect cell, with the atoms held. Those are the states that were stable in r²SCAN or might become so, and the hybrid hasn't tested any other charge. The valence-band top is the perfect cell's highest level, moved by HSE06's own step from its k-point to the true top, and the gap of 1.1 eV is HSE06's by our DFT code. The step from the perfect cell's highest filled level to the valence-band top is 0.24 eV, by two HSE06 runs in our DFT code on r²SCAN+rVV10's structures: the perfect supercell at its one k-point, and the crystal's own cell on a k-mesh. Having only one k-point shifts that level, usually downwards through the exact exchange, and counting the step from it cancels that error.", "As the Fermi level rises through the gap, the defect's charge goes from +1 to −1. (+1/−1) lies 0.83 eV above the valence-band top and 0.29 eV below the conduction-band bottom. It takes more than one electron at once (negative U), and there the charge 0 lies 0.28 eV higher by a hydrogen-like estimate.", "Counting from the valence-band top, the study from r²SCAN+rVV10's energies, in the same gap, has (+1/−1) at 0.74 eV.", "At a charge of +1, it has 1 As at 1.49 Å. At a charge of −1, it has 1 Al at 1.64 Å.", "The remaining notes are on the crystal's structure and ground state.", "At its size, the gap in r²SCAN+rVV10 is typically 20 to 40% too narrow, by our tests, and can be under half the real one."]}, "run_times": {"this_property": ["Our DFT code, r²SCAN single point, 2 runs (6 atoms): 9 s (243 k-points) and 10 s (64 k-points) on 4 vCPUs (AMD EPYC).", "Our DFT code, r²SCAN single point with band energies, 2 runs (6 atoms, 144 k-points): 7 s (bands at 3 k-points) and 16 s (bands at 87 k-points) on 4 vCPUs (AMD EPYC).", "Our DFT code, HSE06 single point (6 atoms, 147 k-points): 22 s on 16 vCPUs (AMD EPYC 9R45).", "Our DFT code, r²SCAN single point with band energies (6 atoms, 147 k-points, bands at 4 k-points): 6 s on 4 vCPUs (AMD EPYC 9R45).", "Our DFT code, r²SCAN DFPT Γ-point phonons, permittivity and Born charges with their ground state (6 atoms, 144 k-points, 576-point k-mesh for the density and further k-points of its own for the field's response): 3.1 min on 4 vCPUs (Intel Xeon 6975P-C).", "pydefect, finite-size charge corrections, 18 runs: 2 to 3 s each on 4 vCPUs (AMD EPYC), summing to 50 s.", "Our DFT code, HSE06 single point of the perfect supercell for the step to the valence-band top (54 atoms, 1 k-point): 28 s on 16 vCPUs (Intel Xeon).", "Our DFT code, HSE06 single point with band edges for the step to the valence-band top (6 atoms, 108 k-points): 16 s on 16 vCPUs (Intel Xeon).", "Its runs, timed or not, include those on the perfect crystal, and the semilocal search for the defect's structures."]}}